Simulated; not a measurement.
{"formula": "Sc", "space_group": "P6_3/mmc", "property": "sound speeds, the Debye temperature, and rough estimates of the thermal conductivity", "method": {"name": "Christoffel's equation for sound, starting from the crystal as relaxed in r²SCAN+D3", "program": "dft", "run_in": "r²SCAN+D3", "by_quantity": ["Debye temperature, longitudinal speed of sound, transverse speed of sound: r²SCAN+D3, from the elastic constants"], "in_general": "The elastic constants, from strained cells in the ground state's own method, give the speeds and the Debye temperature. Cahill's model gives the conductivity of a glass, and Slack's formula a rough one for the crystal, with no scattering calculated and the anharmonicity guessed from Poisson's ratio. In our test on 51 measured crystals, with r²SCAN's elastic constants, Slack's was typically off by a factor of 2.6, either way. The ground state's own program gives the stresses. Our own scripts fit the elastic constants to them, and apply the published formulas."}, "structure": {"cell": {"a": 3.265, "c": 5.294}, "sites": [["Sc", "2c", "1/3", "2/3", 0.25]], "relaxed_in": "r²SCAN+D3", "starting_structure": "a measured one from the Crystallography Open Database"}, "values": {"longitudinal_sound_speed_of_a_polycrystal_in_km/s": 6.0, "shear_sound_speed_of_a_polycrystal_in_km/s": 3.54, "Debye_mean_of_the_sound_speeds_in_km/s": 3.91, "highest_sound_speed_in_any_direction_in_km/s": 6.49, "lowest_sound_speed_in_any_direction_in_km/s": 3.32, "acoustic_impedance_of_a_polycrystal_in_MRayl": 18.3, "Debye_temperature_from_the_elastic_constants_in_K": 401, "least_lattice_thermal_conductivity_at_300_K_by_Cahill's_model_in_W/(m_K)": 0.78, "lattice_thermal_conductivity_at_300_K_by_Slack's_formula_in_W/(m_K)": null}, "notes_on_the_results": {"notes": ["Sound, from the elastic constants by the DFT code's r²SCAN+D3: in a polycrystal 6.00 km/s lengthwise and 3.54 in shear, from a bulk modulus of 58.8 GPa, a shear modulus of 38.4 GPa and a density of 3.06 g/cm³. Its acoustic impedance is 18.3 MRayl.", "The three waves' speeds in km/s are 6.06, 3.45 and 3.32 along a; 6.49, 3.45 and 3.45 along c. Over all directions they range from 3.32 to 6.49.", "Debye temperature: 401 K, from a mean speed of 3.91 km/s, which is over the single crystal's directions and weights the slowest waves most.", "Cahill's model gives 0.78 W/(m K) at 300 K for the conductivity that its lattice would have as a glass, which is roughly the least that it could have.", "In r²SCAN+D3 it is a metal, whose electrons carry and scatter heat, so Slack's estimate is left out."]}, "run_times": {"this_calculation": ["r²SCAN+D3 relaxation in a fixed cell for the elastic constants, 5 runs (2 atoms, 10,000 k-points, spin-polarised): from 9 s (1 step) to 2.4 min (4 steps) on 16 vCPUs, summing to 4.5 min."]}}